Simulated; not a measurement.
{"formula": "GdAg2", "space_group": "I4/mmm", "property": "electric field gradients and quadrupole couplings", "method": {"name": "r²SCAN", "program": "dft", "known_error": "In our tests on 74 crystals, none a known magnet or with a U, 83 quadrupole couplings lay typically 10% from the measured ones, but small ones can be far off, and in four salts with nearly degenerate d orbitals Fe's Mössbauer splittings were mostly 1.6 to 3 times too large."}, "notes": ["The gradients are for atoms at rest. Vzz is the tensor's principal value of largest size. A coupling is the size of eQVzz/h, for the isotope's tabulated quadrupole moment Q (Stone, IAEA, INDC(NDS)-0833, 2021).", "Spin–orbit coupling is left out, which can move the gradients at and beside Gd. In our tests it moved some heavy elements' by next to nothing, and Bi's in Bi₂Se₃ by over half.", "The gradient at Gd is less sure than the known error says: in our tests on three metals, Gd's was 0.4 to 1.6 times the measured one.", "The gradients are those of the magnetic state, whose order, uneven filling of the orbitals or slight distortion can give a site a gradient or an asymmetry that the structure's symmetry forbids. Where it makes a site's atoms differ, the largest is given. An NQR line leaves out the hyperfine field of that order, which would split it.", "The remaining notes are on the crystal's structure and ground state.", "r²SCAN can choose the wrong magnetic order in a metal."], "caution": "Some of these results are doubtful; see the notes after them.", "structure": {"cell": {"a": 3.747, "c": 9.299}, "sites": [["Gd", "2a", 0, 0, 0], ["Ag", "4e", 0, 0, 0.328]], "relaxed_in": "r²SCAN", "starting_structure": "a measured one from the Crystallography Open Database"}, "values": {"sites": {"Gd": {"Vzz_1e21_V_per_m2": 0.22, "asymmetry": 0.3, "Vzz_axis": "at right angles to c", "isotope": "155Gd", "quadrupole_coupling_size_MHz": 6.67, "highest_NQR_line_MHz": 3.39}, "Ag": {"Vzz_1e21_V_per_m2": -1.56, "asymmetry": 0.17}}}, "ground_state": {"method": "r²SCAN", "program": "dft", "energy_above_hull_meV_per_atom": 0, "magnetic_order": "antiferromagnetic"}, "notes_on_the_results": {"notes": ["At Gd, a coarser mesh of k-points changes the gradient by 21%.", "At Ag, a coarser mesh of k-points may change the gradient by up to a quarter, or by 0.04 × 10²¹ V/m² where it is small."]}, "run_times": {"this_property": ["r²SCAN single point with electric field gradients, 2 runs (6 atoms, spin-polarised): 27 s (1,536 k-points) and 50 s (3,328 k-points) on 16 vCPUs (AMD EPYC)."]}}